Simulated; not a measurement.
{"formula": "Mg4Sb2O", "space_group": "I4/mmm", "property": "refractive index and optical absorption", "method": {"name": "r²SCAN by independent particles, moved to HSE06's gap, without excitons, local fields, phonons or spin–orbit coupling", "program": "dft", "known_error": "In our tests on 54 crystals with direct gaps over 1.2 eV, it missed the refractive index measured below the gap by 3% on average, while Abbe numbers were about a quarter too high, and absorption near the edge was often only half the measured."}, "notes": ["If p, d or f levels of Sb form a band edge, spin–orbit coupling mixes them, which can brighten a weak or forbidden transition, though not one that parity forbids, and can shrink the spread between polarisations.", "Coordinates of k are in the reciprocal axes of the conventional cell."], "caution": "Some of these results are doubtful; see the notes after them.", "values": {"refractive_index_at_long_wavelengths": 3.19, "electronic_permittivity": 10.2, "refractive_index_at_589_nm": 3.93, "refractive_index_at_589_nm_by_polarisation": {"across c": 3.8, "along c": 4.17}, "birefringence_at_long_wavelengths": 0.076, "birefringence_at_589_nm": 0.367, "abbe_number": null, "onset_of_direct_absorption_at_1_per_μm_eV": 2.03, "onset_above_band_gap_eV": 1.34, "onset_of_direct_absorption_at_10_per_μm_eV": 2.49, "direct_absorption_at_589_nm_per_μm": 2.6, "efficiency_of_an_ideal_solar_cell_0.5_μm_thick_by_direct_absorption_percent": 5.5}, "structure": {"cell": {"a": 4.317, "c": 14.433}, "sites": [["Mg", "4c", 0, 0.5, 0], ["Mg", "4e", 0, 0, 0.1559], ["Sb", "4e", 0, 0, 0.356], ["O", "2a", 0, 0, 0]], "relaxed_in": "r²SCAN", "starting_structure": "a calculated one from the Alexandria database"}, "ground_state": {"method": "r²SCAN", "program": "dft", "energy_above_hull_meV_per_atom": 102, "magnetic_order": "none"}, "notes_on_the_results": {"notes": ["Every transition is moved up by 0.10 eV, which makes the least direct gap 1.40 eV, as in HSE06. The band gap in HSE06 is 0.69 eV, and without phonons nothing is absorbed between the two.", "The transition across r²SCAN's least direct gap, at the zone-boundary point k = (0, 0, 1), is forbidden or nearly so: its Kane energy 2|p|²/m is under 0.01 eV. The first transition at that point whose mean Kane energy is 1 eV or more lies 0.77 eV higher.", "Direct absorption that is under 1 per μm, but can still matter in a thick piece, begins at the least direct gap of 1.40 eV.", "Some polarisation reaches 1 per μm at 2.00 eV, and at 2.16 eV all of them do, a spread of 0.15 eV. By axis, it is first reached at 2.16 eV across c and 2.00 eV along c.", "Up to 8 eV, the mean ε₂, smoothed by 0.1 eV, has a peak of 26 at 3.7 eV.", "Light of 589 nm lies above the direct gap, so the index there is the real part of a complex one, which we haven't tested and which can change fast with the wavelength. The mean index rises by 0.5642 from 656 to 486 nm, for an Abbe number of 5.2, which doesn't count, since the crystal absorbs at or near those wavelengths.", "Sunlight (AM1.5G) offers 60.9 mA/cm² above the band gap of 0.69 eV, of which a film 500 nm thick on a mirror, with no reflection at its front, absorbs 15.8 by direct transitions. With only the radiative loss of a perfect absorber with that gap, a film's efficiency would be 5.5%. With so indirect a gap a real film also absorbs with a phonon's help, as silicon does, and could be far more efficient.", "Spin–orbit coupling, which is left out, narrows the least direct gap by 0.20 eV, and may move the onsets by as much. The absorption at 589 nm could then be much stronger.", "The onsets share the error of HSE06's gap. In our tests on 27 semiconductors to which it gave under 1 eV, HSE06 missed the measured gap by 0.2 eV on average.", "The remaining notes are on the crystal's structure and ground state.", "Without spin–orbit coupling, a narrow gap in r²SCAN of a compound of Sb, Te, Hg or Tl can be too wide as well as too narrow."]}, "run_times": {"this_property": ["HSE06 single point with band energies (7 atoms, 147 k-points, bands at 5 k-points): 14 s on 16 vCPUs (AMD EPYC).", "r²SCAN single point with independent-particle optics (7 atoms, 243 k-points, 65 bands, k·p interpolation between the k-points): 28 s on 4 vCPUs (AMD EPYC).", "r²SCAN single point with independent-particle optics (7 atoms, 243 k-points, 1 k-point for the optics, 11 empty bands): 9 s on 4 vCPUs (AMD EPYC).", "Together these used 6.2 vCPU-minutes."]}}